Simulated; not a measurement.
{"formula": "Fr2SnTe2Se", "space_group": "C2/m", "property": "Mössbauer parameters", "of": {"nucleus": "119Sn"}, "method": {"name": "r²SCAN+rVV10", "program": "dft", "known_error": "In our tests its isomer shifts missed 27 measured ones by 0.12 mm/s on average, and its splittings were typically a quarter off, and too large for tin(II)."}, "notes": ["The parameters are for atoms at rest. Velocities are for the γ ray of 23.87 keV. The splitting has the sign of eQVzz, for the excited level's tabulated quadrupole moment Q of −132 mb (Stone, IAEA, INDC(NDS)-0833, 2021).", "The isomer shift is against CaSnO₃ or SnO₂, from the density at the nucleus by a straight line that is fitted to the measured shifts of 27 sites. How well it ranks similar crystals hasn't been tested.", "Spin–orbit coupling is left out, which can move the gradients at and beside Sn and Te. In our tests it moved some heavy elements' by next to nothing, and Bi's in Bi₂Se₃ by over half.", "The remaining notes are on the crystal's structure and ground state.", "Nearly all the compounds of Fr from which the hull is built are copies of like elements' compounds, so a missing competing phase is likelier than usual.", "The gap in r²SCAN+rVV10 is typically 20 to 30% too narrow, by our tests.", "With spin–orbit coupling a gap in r²SCAN+rVV10 is usually too narrow, so it needn't be nearer the real one than the gap without."], "values": {"sites": {"Sn": {"isomer_shift_mm_per_s": 1.67, "quadrupole_splitting_mm_per_s": 1.09, "Vzz_1e21_V_per_m2": -12.0, "asymmetry": 0.78, "Vzz_axis": "at 87° to its shortest bond (to Se)"}}}, "structure": {"cell": {"a": 15.312, "b": 7.835, "c": 11.184, "beta": 124.94}, "sites": [["Fr", "4i", 0.0903, 0, 0.351], ["Fr", "4i", 0.2813, 0, 0.1606], ["Sn", "4i", 0.3878, 0, 0.8147], ["Te", "4i", 0.1913, 0, 0.7559], ["Te", "4i", 0.4067, 0, 0.5901], ["Se", "4g", 0, 0.2536, 0]], "relaxed_in": "r²SCAN+rVV10", "starting_structure": "a guess, made by putting other elements into another crystal's structure, with its cell estimated from like compounds, by learned potentials and a fit to DFT's volumes"}, "ground_state": {"method": "r²SCAN+rVV10", "program": "dft", "energy_above_hull_meV_per_atom": 3, "magnetic_order": "none"}, "notes_on_the_results": {"notes": ["By Löwdin's projections, Sn's valence shell holds 1.31 s and 2.19 p electrons, of which the p orbital along the axis of Vzz holds 0.79 electrons, and the two across it 0.70 each on average. These counts move charge from anions to cations, so they compare only between sites with like neighbours, and to about 0.03 electron. In our tests an imbalance of under 0.2 electron followed the gradient poorly. In a few test crystals an s electron was worth about +3.6 mm/s of shift, and a p electron −0.4."]}, "run_times": {"this_property": ["r²SCAN+rVV10 single point with electric field gradients (12 atoms, 72 k-points): 17 s on 16 vCPUs (AMD EPYC).", "r²SCAN+rVV10 single point (12 atoms, 72 k-points): 34 s on 16 vCPUs (Intel Xeon).", "Together these used 14 vCPU-minutes."]}}